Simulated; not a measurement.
{"formula": "BaHgSe2", "space_group": "Pmc2_1", "property": "an insulator's quasiparticle gap, as photoemission measures it", "method": {"name": "G₀W₀, starting from the crystal as relaxed in r²SCAN+rVV10", "program": "dft", "settings": {"start": "r²SCAN"}, "as_run": ["G₀W₀ from r²SCAN, by the DFT code, on the structure that r²SCAN+rVV10 relaxed in the DFT code, with the screening's full dependence on frequency and without spin–orbit coupling or phonons."], "by_quantity": ["band gap, least direct gap: G₀W₀ from r²SCAN"], "in_general": "One step of many-body perturbation theory corrects a starting functional's band edges for screened exchange and correlation. Excitons, phonons and spin–orbit coupling, which usually lower absorption edges, are left out. Started from r²SCAN it averaged 0.1 eV above 24 simple solids' measured gaps, and started from HSE06 0.3, scattering by 0.2. From r²SCAN, shallow filled d levels left gaps too narrow, by 1.4 eV in CuCl and 0.5 in ZnO, probably partly because our basis is incomplete. The DFT code calculates the quasiparticle levels. Our own scripts extrapolate them in plane waves and k-points, interpolate the corrections onto the crystal's denser bands, and for heavy atoms may estimate spin–orbit coupling from its effect in r²SCAN."}, "notes": ["G₀W₀ from r²SCAN, by the DFT code, on the structure that r²SCAN+rVV10 relaxed in the DFT code, with the screening's full dependence on frequency and without spin–orbit coupling or phonons."], "caution": "Some of these results are doubtful; see the notes after them.", "structure": {"cell": {"a": 4.374, "b": 14.906, "c": 7.608}, "sites": [["Ba", "2a", 0, 0.1012, 0], ["Ba", "2a", 0, 0.3916, 0.3201], ["Hg", "2b", 0.5, 0.1433, 0.5066], ["Hg", "2b", 0.5, 0.3515, 0.8395], ["Se", "2a", 0, 0.2263, 0.621], ["Se", "2b", 0.5, 0.0164, 0.2755], ["Se", "2b", 0.5, 0.2603, 0.1116], ["Se", "2b", 0.5, 0.4701, 0.6113]], "relaxed_in": "r²SCAN+rVV10", "starting_structure": "a measured one from the Crystallography Open Database"}, "values": {"band_gap_by_G₀W₀_from_r²SCAN_in_eV": 1.87, "least_direct_gap_by_G₀W₀_from_r²SCAN_in_eV": 1.91, "excess_of_the_least_direct_gap_over_the_band_gap_by_G₀W₀_from_r²SCAN_in_eV": 0.04}, "notes_on_the_results": {"notes": ["Band gap by G₀W₀: 1.87 eV, indirect, from Γ to the zone-boundary point k = (0, 0.5, 0). At their nearest, the two edges' k-points lie 0.21 Å⁻¹ apart. The least direct gap is 1.91 eV, at the zone-boundary point k = (0, 0.5, 0). Here k is in the reciprocal axes of the conventional cell.", "In r²SCAN without rVV10, G₀W₀'s two edge states lie 1.18 eV apart. With bare exact exchange in place of r²SCAN's exchange and correlation they would lie 6.1 eV apart, so screening takes back 4.2 eV. The quasiparticles' weights Z are 0.76 at the top and 0.78 at the bottom.", "Convergence: 18 k-points, with the screening and the empty bands cut off at 100 eV, give an unconverged 1.86 eV. Extrapolating the mesh, from 6 and 18 points, changes that by 0.00 eV. Extrapolating the basis, by runs with harder PAW files and cutoffs of up to 260 eV on a coarser mesh, and by a remainder that is fitted to higher cutoffs in small cells, changes it by +0.02 eV. An edge lies between the mesh's points, where the correction is interpolated. The numerical error is about ±0.07 eV, mostly from the basis.", "Spin–orbit coupling narrows r²SCAN's gap by 0.08 eV, and with its effect on each edge G₀W₀ would give about 1.79 eV."], "on_the_method": {"caveats": ["An edge lies between the mesh's points, where the correction is interpolated. The numerical error is about ±0.07 eV, mostly from the basis."], "uncertainty_of_the_calculation": {"band gap": "0.07 eV"}}}, "run_times": {"this_calculation": ["G₀W₀@r²SCAN quasiparticle energies with their ground state, 3 runs (16 atoms): from 33 s (2 k-points, 1,251 bands, 100 eV screening cutoff) to 3.4 min (6 k-points, 1,251 bands, 100 eV screening cutoff) on 4 vCPUs, summing to 5.1 min.", "G₀W₀@r²SCAN quasiparticle energies with their ground state, 2 runs (16 atoms): 62 s (2 k-points, 2,512 bands, 165 eV screening cutoff) and 2.8 min (18 k-points, 1,251 bands, 100 eV screening cutoff) on 16 vCPUs (Intel Xeon).", "G₀W₀@r²SCAN quasiparticle energies with their ground state (16 atoms, 2 k-points, 4,847 bands, 260 eV screening cutoff): 55 s on 60 vCPUs (AMD EPYC).", "r²SCAN+rVV10 single point with band energies, 2 runs (16 atoms, 24 k-points): 15 s (bands at 2 k-points) and 18 s (bands at 7 k-points) on 4 vCPUs (AMD EPYC).", "r²SCAN single point, 2 runs (16 atoms): 19 s (24 k-points) and 53 s (80 k-points) on 4 vCPUs (AMD EPYC).", "r²SCAN single point with band energies (16 atoms, 24 k-points, bands at 44 k-points): 22 s on 16 vCPUs (Intel Xeon).", "r²SCAN single point with band energies, 3 runs (16 atoms, 24 k-points): from 17 s (bands at 2 k-points) to 26 s (bands at 8 k-points) on 4 vCPUs (AMD EPYC), summing to 65 s.", "r²SCAN+SOC single point with band energies (16 atoms, 24 k-points, with a search for the band edges over many further k-points): 49 s on 16 vCPUs (Intel Xeon).", "Together these used 2.8 vCPU-hours."]}}